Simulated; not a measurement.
{"material": "ZrO2 with Mg on 3.12% of the cation sites and Mo on 3.12% of the cation sites, stress-free", "series": ["Fluorite oxides with 1 Mg on cation sites and 1 Mo on cation sites, in a cell of 32 formula units, stress-free: the host changes", "ZrO2 with 1 X on cation sites and 1 Mo on cation sites, in a cell of 32 formula units, stress-free: the element X changes", "ZrO2 with n Mg on cation sites and n Mo on cation sites, in a cell of 32 formula units, stress-free: the number n changes"], "method": "Plane-wave PAW DFT in our DFT code, with static nuclei, in a neutral periodic cell of 32 formula units, Zr30MgMoO64. Structures were searched with the learned potential PET-MAD, which also proposed the steps, and relaxed on r²SCAN+rVV10's forces at the k-point (¼, ¼, ¼). Values in r²SCAN, PBEsol and LDA are each relaxed again in that functional, on its own lattice, and HSE06's are single points on the r²SCAN+rVV10 structures. Energies, gaps and charges are taken on four k-points that include Γ, after a search for lower electronic states, which also tries spin in the main method, and in the others if the gap is narrow. A gap is between the last filled and the first empty level there, a defect's included. The smooth cutoff is centred at 570 eV, or 510 eV in HSE06. The cell's edges are free and its angles held, but for the monoclinic phase's own. The polar phase's long axis is a, its polar and spacer layers alternate along b, and its polar axis is c. Space groups are those of the pure oxides. Each phase was tested for a plateau by relaxing its atoms further, towards 0.001 eV/Å, and then its cell if they moved, and any fall of over 0.5 meV per formula unit was kept. The cations are in one fixed quasi-random arrangement. Coordinations are Hoppe's effective ones, with their weighted bond lengths. The search for the tetragonal phase leans against forms in which Hf and Zr lose their eighth bond, and of two searches for a sevenfold phase, one that keeps it whole is preferred to one that half collapses. Two cells' levels are lined up by the mean electrostatic potential at their O atoms. There is no vibrational, surface or interface energy.", "known_errors": ["The checks against measurements give mean differences, for r²SCAN+rVV10 unless another method is named. Our marks were set beforehand. A value's is in brackets, and changes between compositions or stresses have to be within 50% of their size, with 80% going the right way.", "The polar phase's lattice constants, against measured ones of HfO2 with Ce, Y or Zr and of ZrO2: 0.6% off on 16 values (mark 1%). This met our marks.", "The HSE06 gap, against a film of Hf0.5Zr0.5O2: 6% too high on 1 value (mark 10%). This met our marks.", "The tetragonal phase's energy over the monoclinic's at 0 K, against the heats of that change in hot HfO2 and ZrO2: 28% too high on 2 values (mark 30%); the change is 98% off. This missed our marks.", "Whether the dopants with which one lab found a high remanent polarisation (Y, La, Sr, Ba, Nd, Sm and Er) favour polar over monoclinic HfO2, at 6.25%, more than those with a low one (Al, Ga, In, Mg, Co and Ni): 42 of 42 pairs go the right way. This met our marks. The order within either group wasn't tested.", "Which way HfO2's phases move with more Y, Sr, Ba, Mg or Ce, against experiment: 5 of 6 go the right way. This met our marks. The wrong one is Mg's.", "Other dopants weren't checked, nor the effects of vacancies or strain.", "VASP's r²SCAN+rVV10 differs by 6% on 23 energies (of 36 meV per formula unit on average).", "In undoped crystals, on 33 energies (of 47 meV per formula unit on average), the differences from the RPA are 6% for r²SCAN+rVV10, 33% for r²SCAN, 13% for PBEsol, 35% for LDA and 50% for HSE06.", "A doped cell's stress-free phases are searched twice, the second time harder. So a lower form may remain.", "Another quasi-random arrangement of the dopants changed 84 energies between phases by 24% on average, and 28 meV per formula unit at most."], "energy_over_the_polar_phase_meV_per_formula_unit": {"monoclinic (P2₁/c)": {"r²SCAN+rVV10": -32.6, "r²SCAN": -47.7, "PBEsol": -50.1, "LDA": -37.7, "HSE06": -58.6, "methods_agree_on_the_sign": "yes"}, "antipolar orthorhombic (Pbca)": {"r²SCAN+rVV10": -13.2, "r²SCAN": -8.4, "PBEsol": -11.0, "LDA": -13.6, "HSE06": -5.2, "methods_agree_on_the_sign": "yes"}, "tetragonal (P4₂/nmc)": {"r²SCAN+rVV10": 8.5, "r²SCAN": 10.9, "PBEsol": 10.5, "LDA": -1.7, "HSE06": 9.5, "methods_agree_on_the_sign": "too close to tell"}}, "lowest_of_these": {"r²SCAN+rVV10": "monoclinic", "r²SCAN": "monoclinic", "PBEsol": "monoclinic", "LDA": "monoclinic", "HSE06": "monoclinic"}, "r²SCAN+rVV10_over_the_polar_phase_in_two_other_quasi_random_arrangements_searched_once_meV_per_formula_unit": [{"monoclinic": -34.6, "antipolar": -15.9, "tetragonal": 3.8}, {"monoclinic": -33.0, "antipolar": -9.3, "tetragonal": 7.7}], "changes": {"from": "ZrO2, stress-free", "the monoclinic (P2₁/c) phase's energy over the polar phase's, in meV per formula unit": {"r²SCAN+rVV10": 1.6, "r²SCAN": 2.7, "PBEsol": 2.6, "LDA": 1.8, "HSE06": 4.1, "methods_agree_on_the_sign": "too close to tell"}, "the antipolar orthorhombic (Pbca) phase's energy over the polar phase's, in meV per formula unit": {"r²SCAN+rVV10": 0.6, "r²SCAN": 1.6, "PBEsol": 0.2, "LDA": -0.4, "HSE06": 2.2, "methods_agree_on_the_sign": "too close to tell"}, "the tetragonal (P4₂/nmc) phase's energy over the polar phase's, in meV per formula unit": {"r²SCAN+rVV10": -18.3, "r²SCAN": -19.5, "PBEsol": -15.5, "LDA": -11.8, "HSE06": -22.2, "methods_agree_on_the_sign": "yes"}, "the polar phase's gap, in eV": {"r²SCAN+rVV10": -2.3, "r²SCAN": -2.25, "PBEsol": -2.03, "LDA": -2.09, "HSE06": -2.44, "methods_agree_on_the_sign": "yes"}, "the polar phase's last filled and first empty levels, in eV": {"HSE06": [0.14, -2.3]}}, "phases": {"polar orthorhombic (Pca2₁)": {"search": "PET-MAD relaxed 51 starts, of which 51 kept this phase, and r²SCAN+rVV10 refined 2.", "r²SCAN+rVV10": {"a_b_c_A": [5.267, 5.051, 5.077], "volume_per_cation_site_A3": 33.76, "by_element": {"Mg": {"coordination": 6.2, "bond_A": 2.164, "bader_charge_e": 1.78}, "Zr": {"coordination": 6.7, "bond_A": 2.142, "bader_charge_e": 2.69}, "Mo": {"coordination": 5.9, "bond_A": 1.956, "bader_charge_e": 2.85}, "O": {"coordination": 3.3, "bond_A": 2.132, "bader_charge_e": -1.33}}, "mean_anion_shifts_from_fluorite_A": {"tetragonal_along_a": 0.361, "polar_along_c": 0.28, "antipolar_along_c": 0.278}, "rms_shift_from_the_pure_phase_A": 0.07}, "r²SCAN": {"a_b_c_A": [5.286, 5.063, 5.092]}, "PBEsol": {"a_b_c_A": [5.252, 5.042, 5.066]}, "LDA": {"a_b_c_A": [5.206, 5.006, 5.025]}, "gap_eV": {"r²SCAN+rVV10": 2.1, "r²SCAN": 2.15, "PBEsol": 1.84, "LDA": 1.81, "HSE06": 3.08}}, "monoclinic (P2₁/c)": {"search": "PET-MAD relaxed 51 starts, of which 51 kept this phase, and r²SCAN+rVV10 refined 2.", "r²SCAN+rVV10": {"a_b_c_A": [5.282, 5.117, 5.218], "angles_deg": [90.0, 90.0, 99.0], "volume_per_cation_site_A3": 34.82, "by_element": {"Mg": {"coordination": 6.0, "bond_A": 2.14, "bader_charge_e": 1.78}, "Zr": {"coordination": 6.7, "bond_A": 2.139, "bader_charge_e": 2.68}, "Mo": {"coordination": 5.9, "bond_A": 1.956, "bader_charge_e": 2.85}, "O": {"coordination": 3.4, "bond_A": 2.13, "bader_charge_e": -1.33}}}, "r²SCAN": {"a_b_c_A": [5.328, 5.144, 5.209], "angles_deg": [90.0, 90.0, 99.3]}, "PBEsol": {"a_b_c_A": [5.288, 5.118, 5.198], "angles_deg": [90.0, 90.0, 99.5]}, "LDA": {"a_b_c_A": [5.23, 5.075, 5.168], "angles_deg": [90.0, 90.0, 99.4]}, "gap_eV": {"r²SCAN+rVV10": 2.06, "r²SCAN": 2.04, "PBEsol": 1.76, "LDA": 1.77, "HSE06": 3.01}, "last_filled_and_first_empty_levels'_shifts_from_the_polar_phase_eV": {"HSE06": [-0.02, -0.09]}}, "antipolar orthorhombic (Pbca)": {"search": "PET-MAD relaxed 51 starts, of which 51 kept this phase, and r²SCAN+rVV10 refined 2.", "r²SCAN+rVV10": {"a_b_c_A": [5.248, 5.023, 5.077], "volume_per_cation_site_A3": 33.46, "by_element": {"Mg": {"coordination": 6.3, "bond_A": 2.17, "bader_charge_e": 1.78}, "Zr": {"coordination": 6.8, "bond_A": 2.146, "bader_charge_e": 2.69}, "Mo": {"coordination": 6.4, "bond_A": 1.976, "bader_charge_e": 2.85}, "O": {"coordination": 3.4, "bond_A": 2.135, "bader_charge_e": -1.33}}}, "r²SCAN": {"a_b_c_A": [5.257, 5.036, 5.092]}, "PBEsol": {"a_b_c_A": [5.236, 5.013, 5.066]}, "LDA": {"a_b_c_A": [5.199, 4.977, 5.024]}, "gap_eV": {"r²SCAN+rVV10": 2.22, "r²SCAN": 2.23, "PBEsol": 1.95, "LDA": 1.95, "HSE06": 3.19}, "last_filled_and_first_empty_levels'_shifts_from_the_polar_phase_eV": {"HSE06": [-0.15, -0.03]}}, "tetragonal (P4₂/nmc)": {"search": "PET-MAD relaxed 51 starts, of which 51 kept this phase, and r²SCAN+rVV10 refined 4.", "r²SCAN+rVV10": {"a_b_c_A": [5.198, 5.082, 5.08], "volume_per_cation_site_A3": 33.55, "by_element": {"Mg": {"coordination": 5.8, "bond_A": 2.137, "bader_charge_e": 1.78}, "Zr": {"coordination": 6.6, "bond_A": 2.151, "bader_charge_e": 2.7}, "Mo": {"coordination": 4.0, "bond_A": 1.799, "bader_charge_e": 2.81}, "O": {"coordination": 3.2, "bond_A": 2.129, "bader_charge_e": -1.34}}, "rms_shift_from_the_pure_phase_A": 0.13, "share_of_Hf_and_Zr_with_eight_bonds_of_those_that_vacancies_allow": 1}, "r²SCAN": {"a_b_c_A": [5.224, 5.093, 5.091]}, "PBEsol": {"a_b_c_A": [5.176, 5.07, 5.068]}, "LDA": {"a_b_c_A": [5.106, 5.031, 5.032]}, "gap_eV": {"r²SCAN+rVV10": 2.64, "r²SCAN": 2.65, "PBEsol": 2.36, "LDA": 2.34, "HSE06": 3.63}, "last_filled_and_first_empty_levels'_shifts_from_the_polar_phase_eV": {"HSE06": [-0.18, 0.37]}}, "non-polar orthorhombic (Pbcn)": {"search": "PET-MAD relaxed 51 starts, of which 51 kept this phase, and r²SCAN+rVV10 refined 2.", "not_found": "In r²SCAN+rVV10 it relaxed to a structure nearer to the tetragonal phase. It ended 0.13 Å rms from the pure tetragonal phase, with 0 atoms over 0.7 Å from its sites, and 5% of the way to the antipolar phase. That end lies at +8.5 meV per formula unit from the polar phase."}}, "r²SCAN+rVV10_structure_of_the_polar_phase": {"cell_A": [[10.534, 0.0, 0.0], [0.0, 10.102, 0.0], [0.0, 0.0, 10.154]], "fractional_positions": {"Mg": "0.0162 0.0036 0.0060", "Zr": "0.0170 0.0096 0.4980; 0.9831 0.2372 0.2460; 0.9863 0.2370 0.7514; 0.0141 0.5079 0.0011; 0.0124 0.5091 0.5021; 0.9834 0.7475 0.2528; 0.9833 0.7473 0.7571; 0.2314 0.0112 0.2456; 0.2308 0.0064 0.7516; 0.2593 0.2363 0.9909; 0.2663 0.2396 0.4997; 0.2341 0.5079 0.7513; 0.2665 0.7474 0.9969; 0.2619 0.7430 0.5021; 0.5139 0.0101 0.0005; 0.5157 0.0051 0.4997; 0.4908 0.2398 0.2540; 0.4847 0.2401 0.7493; 0.5162 0.5079 0.9980; 0.5167 0.5049 0.5020; 0.4844 0.7429 0.2474; 0.4856 0.7404 0.7482; 0.7375 0.0101 0.2463; 0.7359 0.0098 0.7518; 0.7678 0.2387 0.9988; 0.7683 0.2418 0.5010; 0.7343 0.5106 0.2493; 0.7366 0.5084 0.7512; 0.7694 0.7459 0.9986; 0.7642 0.7424 0.5016", "Mo": "0.2320 0.5103 0.2497", "O": "0.1355 0.1549 0.1285; 0.1175 0.1464 0.3752; 0.1343 0.1425 0.6232; 0.1204 0.1473 0.8724; 0.0723 0.4197 0.1923; 0.1898 0.4154 0.4167; 0.0697 0.4063 0.6754; 0.1826 0.4108 0.9322; 0.1467 0.6365 0.1348; 0.1143 0.6415 0.3748; 0.1353 0.6423 0.6275; 0.1149 0.6435 0.8811; 0.0698 0.9081 0.1842; 0.1852 0.9106 0.4286; 0.0672 0.9077 0.6742; 0.1830 0.9074 0.9254; 0.3824 0.1198 0.1251; 0.3665 0.1050 0.3744; 0.3840 0.1067 0.6236; 0.3671 0.1029 0.8739; 0.3099 0.3642 0.1912; 0.4351 0.3374 0.4322; 0.3167 0.3407 0.6788; 0.4296 0.3408 0.9308; 0.3803 0.6015 0.1288; 0.3524 0.6005 0.3671; 0.3847 0.6050 0.6214; 0.3666 0.6071 0.8744; 0.3203 0.8450 0.1753; 0.4336 0.8337 0.4306; 0.3169 0.8388 0.6799; 0.4354 0.8391 0.9305; 0.6340 0.1458 0.1257; 0.6175 0.1430 0.3753; 0.6348 0.1436 0.6251; 0.6129 0.1446 0.8762; 0.5643 0.4087 0.1800; 0.6839 0.4075 0.4279; 0.5676 0.4088 0.6800; 0.6823 0.4090 0.9300; 0.6327 0.6444 0.1252; 0.6101 0.6410 0.3755; 0.6350 0.6419 0.6253; 0.6172 0.6448 0.8747; 0.5649 0.9128 0.1820; 0.6839 0.9097 0.4298; 0.5655 0.9092 0.6791; 0.6809 0.9129 0.9325; 0.8824 0.1055 0.1232; 0.8681 0.1070 0.3734; 0.8854 0.1049 0.6230; 0.8604 0.1147 0.8690; 0.8216 0.3454 0.1779; 0.9368 0.3400 0.4298; 0.8189 0.3420 0.6779; 0.9358 0.3421 0.9311; 0.8885 0.6096 0.1269; 0.8621 0.6060 0.3776; 0.8857 0.6079 0.6278; 0.8665 0.6030 0.8777; 0.8137 0.8382 0.1837; 0.9336 0.8397 0.4314; 0.8145 0.8403 0.6806; 0.9288 0.8418 0.9280"}}, "run_times": ["one phase's search with PET-MAD, and its r²SCAN+rVV10 relaxations in our DFT code, 20 runs (96 atoms): 155 to 516 s each on 8 vCPUs (AMD EPYC, AMD EPYC 9755, Intel Xeon).", "tighter r²SCAN+rVV10 relaxations of the phases in our DFT code, 12 runs (96 atoms): 45 to 71 s each on 8 vCPUs (AMD EPYC 9755).", "r²SCAN+rVV10 single points in our DFT code, with a search for lower electronic states and Bader charges (96 atoms): 1,532 s on 8 vCPUs (AMD EPYC 9755).", "the phases, bands and saddle relaxed again in r²SCAN, in our DFT code, with steps from PET-MAD (96 atoms): 1,821 s on 8 vCPUs (AMD EPYC 9755).", "tighter r²SCAN relaxations of the phases in our DFT code (96 atoms): 212 s on 8 vCPUs (AMD EPYC 9755).", "r²SCAN single points in our DFT code, with a search for lower electronic states (96 atoms): 776 s on 8 vCPUs (AMD EPYC 9755).", "the phases, bands and saddle relaxed again in PBEsol, in our DFT code, with steps from PET-MAD (96 atoms): 1,329 s on 8 vCPUs (AMD EPYC 9755).", "tighter PBEsol relaxations of the phases in our DFT code (96 atoms): 134 s on 8 vCPUs (AMD EPYC 9755).", "PBEsol single points in our DFT code, with a search for lower electronic states (96 atoms): 157 s on 8 vCPUs (AMD EPYC 9755).", "the phases, bands and saddle relaxed again in LDA, in our DFT code, with steps from PET-MAD (96 atoms): 3,241 s on 8 vCPUs (AMD EPYC 9755).", "tighter LDA relaxations of the phases in our DFT code (96 atoms): 104 s on 8 vCPUs (AMD EPYC 9755).", "LDA single points in our DFT code, with a search for lower electronic states (96 atoms): 175 s on 8 vCPUs (AMD EPYC 9755).", "HSE06 single points in our DFT code, with a search for lower electronic states, 2 runs (96 atoms): 57 to 64 s each on one H100.", "r²SCAN+rVV10 single points in our DFT code, with a search for lower electronic states, 3 runs (96 atoms): 151 to 241 s each on 8 vCPUs (AMD EPYC 9755)."]}